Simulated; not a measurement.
{"formula": "Nb3Ir", "space_group": "Pm-3n", "property": "relaxed structure and ground state", "method": {"name": "PBE0", "program": "dft", "in_general": "The crystal is relaxed with density functional theory in a plane-wave PAW code, using PBE0, a hybrid functional with a quarter of exact exchange, with spin. DFT starts from a learned potential's guess (PET-MAD or PET-OMat) where that lies near the starting structure, and from the starting structure too where the guess goes far. A few collinear magnetic orders are tried wherever a moment survives, and the relaxation keeps the starting symmetry unless such an order lowers it. All this is at 0 K, for perfectly ordered crystals, without zero-point energy, spin–orbit coupling, a Hubbard U or long-range dispersion forces. Here r²SCAN relaxes each crystal first and searches its magnetic orders. PBE0 then relaxes it again on a coarser k-mesh, and its energy is corrected to the usual mesh by the change that r²SCAN shows between the two. In HSE06, where we tested it, that leaves an error of about 2 meV per atom in an insulator, and up to 20 in a metal. Where both functionals give a crystal no moments and a gap of over 0.15 eV, and r²SCAN shows that the coarser mesh displaces its structure, that is corrected in the same way."}, "notes": ["PBE0 began from r²SCAN's result, and ran on a coarser k-mesh. Its energy is corrected to the usual mesh by the change that r²SCAN shows between the two, which in a metal leaves it uncertain by 5 to 20 meV per atom."], "structure": {"cell": {"a": 5.132}, "sites": [["Nb", "6c", 0.25, 0, 0.5], ["Ir", "2a", 0, 0, 0]], "relaxed_in": "PBE0", "starting_structure": "a measured one from the Crystallography Open Database", "before_relaxation": {"space_group": "Pm-3n", "cell": {"a": 5.131}, "sites": [["Nb", "6c", 0.25, 0, 0.5], ["Ir", "2a", 0, 0, 0]]}}, "values": {"volume_Å3_per_atom": 16.9, "density_g_per_cm3": 11.57, "formation_energy_eV_per_atom": -0.59, "band_gap_eV": 0.0, "magnetic_order": "none"}, "measured": ["Measured at an unlisted temperature: a = 5.131 Å (Geller et al., Journal of the American Chemical Society 77, 1502, 1955; COD 4124664). The relaxed volume is 0.1% larger."], "notes_on_the_results": {"notes": ["Relaxed Nb₃Ir: space group Pm-3n, 8 atoms in the primitive cell, 16.90 Å³ per atom, 11.57 g/cm³", "Neighbours: Nb has 10 Nb (2 at 2.57 and 8 at 3.14 Å) and 4 Ir at 2.87 Å. Ir has 12 Nb at 2.87 Å [icosahedron].", "Formation energy: −0.590 eV per atom, from bcc Nb (space group Im-3m) and fcc Ir (space group Fm-3m).", "Magnetism: no moments. No lower state with moments came from a search in r²SCAN, or from a start with high spins in PBE0.", "r²SCAN had relaxed the crystal to 17.06 Å³ per atom.", "Band gap (PBE0): none, so it is a metal."]}, "run_times": {"this_calculation": ["r²SCAN single point, 7 runs (8 atoms): from 4 s (5×5×5 k-mesh) to 13 s (686 k-points) on 4 vCPUs, summing to 59 s.", "r²SCAN relaxation (8 atoms, 7×7×7 k-mesh, 4 steps): 12 s on 4 vCPUs (AMD EPYC).", "PBE0 single point, 3 runs (8 atoms, 5×5×5 k-mesh): from 22 s to 96 s (spin-polarised) on 16 vCPUs, summing to 2.9 min.", "PBE0 relaxation (8 atoms, 5×5×5 k-mesh, 5 steps): 70 s on 16 vCPUs (AMD EPYC).", "Together these used 70 vCPU-minutes."]}}